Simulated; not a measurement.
{"formula": "Pt6Zn8Al", "space_group": "R-3", "property": "optical response and colour of a metal", "method": {"name": "r²SCAN", "program": "dft", "known_error": "In our tests on 21 metals, its reflectance near 633 nm missed the measured one by 4 percentage points in the median, but by 19 to 28 in copper, TiN and AuAl₂, and in an earlier test by 38 in VN."}, "notes": ["The spectrum is that of independent particles, without local fields or spin–orbit coupling. The free electrons' damping isn't calculated, but taken as 0.1 eV. The transitions between bands are smeared by 0.1 eV, and their lifetimes, which would smooth peaks and dips, are left out.", "A reflectance is a flat surface's at normal incidence, and the colour is that of its mirror reflection in daylight. They and ε are means over polarisations. The film is free-standing and has that mean ε, and the sunlight is AM1.5G. The sphere is far smaller than the wavelength, and a value for a range is a mean over photon energy. The dip is the lowest clear local minimum from 390 to 750 nm, and its place is only rough.", "The lowest plasmon is taken as the first energy at which ε₁ rises through zero with an ε₂ under 2, or under 5 if that zero is sharp. The strongest peak of energy loss can lie far higher. Over 8 eV ε₁ often grazes zero, so the plasmon can be many eV wide, and another zero could have counted. Its energy hasn't been tested against measurement."], "values": {"unscreened_plasma_energy_of_free_electrons_eV": 5.85, "least_unscreened_plasma_energy_over_polarisations_eV": 5.72, "polarisation_of_plasmon_and_onset": "none, as they are those of the mean ε", "lowest_plasmon_eV": 13.56, "interband_onset_eV": null, "reflectance_percent": {"450 nm": 59, "550 nm": 54, "633 nm": 66, "650 nm": 70}, "permittivity_at_633_nm": {"ε1": -8.7, "ε2": 9.1}, "dip_in_reflectance": {"wavelength_nm": 520, "reflectance_percent": 54}, "interband_ε2": {"0.5 eV": 78, "0.75 eV": 54, "1 eV": 35, "1.25 eV": 24, "1.5 eV": 15, "2 eV": 8.9, "3 eV": 8.8, "5 eV": 5.2}, "plasmonic_quality_−ε1/ε2_at_633_nm": 0.95, "colour_CIELAB": {"L*": 80, "a*": 7, "b*": -2, "C*": 7}, "sunlight_absorbed_by_an_opaque_piece_percent": 28, "daylight_through_a_10_nm_film_percent": 35, "width_of_hyperbolic_range_eV": 0.0, "absorption_of_a_small_sphere_in_water_um2_per_um3": {"400 to 700 nm": 23, "700 to 1350 nm": 3.1}, "mean_interband_ε2_from_800_to_2500_nm": 39}, "structure": {"cell": {"a": 7.319, "c": 15.543}, "sites": [["Pt", "18f", 0.0008, 0.3297, 0.0514], ["Zn", "6c", 0, 0, 0.3321], ["Zn", "18f", -0.0004, 0.3341, 0.8799], ["Al", "3a", 0, 0, 0]], "relaxed_in": "r²SCAN", "starting_structure": "a calculated one from the Alexandria database"}, "ground_state": {"method": "r²SCAN", "program": "dft", "energy_above_hull_meV_per_atom": 92, "magnetic_order": "none"}, "notes_on_the_results": {"notes": ["The free electrons' plasma energy is 5.85 eV (5.9 across c and 5.7 along c). The mean ε₁ first rises through zero at 5.31 eV, but with an ε₂ of 4.8 that is too damped to count as a plasmon. With such a loss a zero counts only if its width is under a fifth of its energy, and this one's width is 4.70 eV. The lowest zero that is sharp, or has little loss, is the plasmon at 13.56 eV.", "Up to 8 eV, the mean ε₂ of the transitions between bands has a local peak of 13 at 2.5 eV. It is already over 1 at 0.3 eV, the lowest energy that is looked at, so no onset is given. A clear window, in which it stays under 1 just above the plasmon, is looked for only where the plasmon lies under 5 eV.", "At 633 nm, depending on the polarisation, it reflects 65% across c and 70% along c, a contrast of 5 points.", "The absorption of a small sphere of it in water has no strong, clear peak between 0.5 and 5 eV, but rises to 82 μm² per μm³ by 5 eV. The sphere's plasmon needs ε₁ near −3.5 and a small ε₂.", "From 5.24 eV to 5.47 eV, ε₁ is negative for one polarisation and positive for another, and that is the widest of several such stretches. But to count as hyperbolic it has to be larger in size than ε₂ in both, and no such range is 0.05 eV wide. Within that stretch it comes nearest at 5.36 eV, where ε is 0.37 + 5.1i across c and −0.53 + 4.6i along c."]}, "run_times": {"this_property": ["r²SCAN single point with independent-particle optics (15 atoms, 324 k-points, 210 bands, k·p interpolation between the k-points): 78 s on 16 vCPUs (Intel Xeon)."]}}